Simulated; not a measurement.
{"formula": "Li2O", "space_group": "Pnma", "property": "point defect", "of": {"defect": "Co on Li's site", "site": ["Li", "4c", 0.011, 0.25, 0.159]}, "method": {"name": "r²SCAN supercell at one k-point, searched from several starting structures in PBEsol, corrected for its size, and set against HSE06's band edges", "program": "VASP 6.6.1, with our DFT code for the band edges and the permittivity, and pydefect 0.10.1 for the correction", "known_error": "Twenty-nine levels of Ti to Cu, nearly all in tetrahedral semiconductors, were 0.2 eV from measured ones on average, but both in gaps of over 3.5 eV were 0.8 too high; formation energies were 0.5 eV off for Schottky and Frenkel pairs, nearly all in halides, and a like calculation of neutral oxygen vacancies was 0.8 eV off."}, "notes": ["Only the nearest neighbours are listed, so longer bonds may be left out.", "The remaining notes are on the crystal's structure and ground state.", "The gap in r²SCAN is typically 20 to 30% too narrow, by our tests."], "caution": "Some of these results are doubtful; see the notes after them.", "structure": {"cell": {"a": 5.054, "b": 3.089, "c": 5.813}, "sites": [["Li", "4c", 0.011, 0.25, 0.159], ["Li", "4c", 0.141, 0.25, 0.5799], ["O", "4c", 0.2541, 0.25, 0.9005]], "relaxed_in": "r²SCAN", "starting_structure": "a calculated one from the Materials Cloud three-dimensional crystals database, as copied in the data set Massive Atomic Diversity"}, "values": {"stable_charges": null, "transition_levels": null, "formation_energy_with_fermi_level_at_valence_band_top_eV": null, "formation_energy_with_fermi_level_in_mid_gap_eV": null}, "ground_state": {"method": "r²SCAN", "program": "our DFT code", "energy_above_hull_meV_per_atom": 89, "magnetic_order": "none"}, "notes_on_the_results": {"notes": ["Charges from +4 to −4 were calculated, in a supercell of 96 atoms whose images lie 9.9 Å apart. There, at one mean-value k-point, away from Γ, VASP relaxed 51 defect structures with PBEsol, and then, with r²SCAN, the best at each charge that the defect held. A relaxation stops, often at its first step in the second functional, once it is predicted to gain under 4 meV more in the first or 8 meV in the second, and that gain is counted. One that runs out of steps may have up to 50 meV left. The size correction (after Kumagai and Oba) uses a static permittivity of 11.6 to 14.8 by axis. Of two sites it is on the one that is lowest at a charge of +2, by 0.92 eV in PBEsol. Its other charges were started only there, and on another site its levels may differ.", "The band edges are HSE06's, by our DFT code, 7.5 eV apart. Aligned by the mean electrostatic potential, HSE06's valence-band top lies 0.83 eV below r²SCAN's, and its conduction-band bottom 0.07 eV above r²SCAN's, whose gap is 6.59 eV with the supercell's settings. Unless it is said below, a deep level stays put while those edges move, so its depth changes by that edge's shift.", "The defect's levels aren't settled, since at a charge of −4 the whole cell rearranged. Started from the same rearrangement, the perfect supercell gains nothing that matters in PBEsol, so the rearrangement is the defect's own, and reaches too far for this cell.", "The study goes on without counting those runs of the defect, so none of the numbers below is settled. As the Fermi level rises through the gap, the defect's charge goes from +3 to +2, then +1, then 0, then −1, then −2, then −3, then −4. (+3/+2) lies 0.46 eV above the valence-band top and 7.03 eV below the conduction-band bottom. (+2/+1) lies 1.44 eV above the valence-band top and 6.05 eV below the conduction-band bottom. (+1/0) lies 3.42 eV above the valence-band top and 4.07 eV below the conduction-band bottom. (0/−1) lies 5.68 eV above the valence-band top and 1.81 eV below the conduction-band bottom. (−1/−2) lies 6.03 eV above the valence-band top and 1.46 eV below the conduction-band bottom. (−2/−3) lies 6.89 eV above the valence-band top and 0.59 eV below the conduction-band bottom. (−3/−4) lies 7.46 eV above the valence-band top and 0.02 eV below the conduction-band bottom.", "At a charge of +2, it has 6 O at 1.99 to 2.15 Å and 3 Li at 2.21 to 2.28 Å, where Li had 3 O at 1.94 to 2.07 Å and 3 Li at 2.30 to 2.33 Å (of which 1 Li is now 2.55 Å away), and lies 0.4 Å off the site. At a charge of +1, with three unpaired electrons and 87% of the atoms' spin on one Co, it has 5 O at 1.99 to 2.18 Å and 4 Li at 2.32 to 2.49 Å, where Li had 3 O at 1.94 to 2.07 Å and 4 Li at 2.30 to 2.53 Å. At a charge of +3, with one unpaired electron and 85% of the atoms' spin on one Co, it has 6 O at 1.88 to 2.07 Å and 2 Li at 2.25 Å, where Li had 3 O at 1.94 to 2.07 Å and 3 Li at 2.30 to 2.33 Å (of which 1 Li is now 2.57 Å away), and lies 0.4 Å off the site. At a charge of 0, with two unpaired electrons and 93% of the atoms' spin on one Co, it has 5 O at 2.18 to 2.29 Å and 9 Li at 2.30 to 2.65 Å, where Li had 5 O at 1.94 to 2.40 Å and 9 Li at 2.30 to 2.74 Å. At a charge of −1, with one unpaired electron and 91% of the atoms' spin on one Co, it has 2 O at 1.84 Å and 3 Li at 2.12 to 2.32 Å, where Li had 3 O at 1.94 to 2.07 Å and 3 Li at 2.30 to 2.33 Å (of which 1 O is now 2.88 Å away), and lies 1.1 Å off the site, and one Li atom has moved 0.8 Å away from the defect's site.", "Formation energy, not settled: 2.32 eV with the Fermi level in mid-gap (−2.99 eV at the valence-band top and −1.56 eV at the conduction-band bottom), under the conditions of growth that favour the defect most, with chemical potentials, counted from the elements at 0 K, of 0.00 eV for Co and −1.26 eV for Li, in equilibrium with elemental Co and solid Li₆CoO₄ from the Materials Project. Where the energy is below zero, the defect would form until it had moved the Fermi level.", "At a charge of +1 the defect can capture an electron from the conduction-band bottom, which frees 4.07 eV. Its luminescence isn't settled, since its levels aren't, so these numbers are only for information. The atoms then move, by 1.6 amu^½ Å in mass-weighted distance, and give 1.37 eV to phonons, so the emission peaks at 2.70 eV. Of that relaxation, 0.61 eV is the correction for the cell's size, mostly for the ions' polarisation beyond it. The motion and its forces are only those within the cell. By the forces that set off that motion, the phonons' mean energy is 73 meV, and so the Huang–Rhys factor is 19. That makes the band 0.75 eV wide at half its height in the cold, and 0.79 eV at 300 K. The two states' parabolas cross 1.3 eV up, which is the classical barrier to capture without light. Any error in HSE06's gap passes into these energies.", "At a charge of −4 at least one starting structure didn't settle, or rearranged the whole cell, and is left out. Where Co has a partly filled d or f shell, its levels are less sure, since r²SCAN misplaces such a shell. The spin isn't settled, since with four unpaired electrons the charge of +2 lies only about 0.10 eV higher than with none. That near the conduction-band bottom, and at so high a charge, (−3/−4) may not lie in the gap at all, given the error of the correction for the cell's size.", "These further numbers aren't settled. Another state at a charge of −4 isn't counted, since the whole cell rearranged. If it is counted, then by r²SCAN's own states, at +4, +3, +2, +1, 0, −1, −2, −3 and −4, (−2/−4) lies 0.95 eV below the conduction-band bottom.", "The remaining notes are on the crystal's structure and ground state.", "The crystal lies 89 meV per atom above another structure of this formula, a measured one (COD 4121514) in space group Fm-3m."]}, "run_times": {"this_property": ["Our DFT code, r²SCAN single point (12 atoms, 108 k-points): 5 s on 4 vCPUs (AMD EPYC).", "Our DFT code, HSE06 single point (12 atoms, 72 k-points): 8 s on 16 vCPUs (AMD EPYC).", "Our DFT code, r²SCAN single point with band energies (12 atoms, 250 k-points, bands at 4 k-points): 6 s on 4 vCPUs (AMD EPYC).", "Our DFT code, r²SCAN DFPT Γ-point phonons, permittivity and Born charges with their ground state (12 atoms, 108 k-points, further k-points of its own for the field's response): 8 s on 16 vCPUs (AMD EPYC).", "pydefect, finite-size charge corrections, 59 runs: 2 to 4 s each on 4 vCPUs, summing to 2.3 min.", "Its runs, timed or not, include those on the perfect crystal, and any on an element, but not those behind its hull of competing phases."]}}